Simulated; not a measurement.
{"formula": "Ca2Ni12Si7", "space_group": "P-6", "property": "Bader charges", "method": {"name": "r²SCAN, with Bader's analysis of the density", "program": "our DFT code", "known_error": "In our tests on over 100 crystals, our DFT code's and VASP's mean charges of an element differed by 0.01 e in the median, and by about 0.3 e at most, in perchlorates, where our DFT code's match a calculation with all the electrons."}, "notes": ["Sites are numbered by element in the order of the structure's list, and are given only where an element's atoms differ by 0.05 e or more.", "A Bader charge is not an oxidation state: in a salt it's usually smaller, and in an alloy it also counts how the atoms share the space.", "Our own script averages the atoms' charges, and gives any maximum of the density on a bond between two like atoms of a non-metal or metalloid to those atoms.", "Electrons between the atoms, as in an electride, count as an atom's unless the density has a maximum there."], "structure": {"cell": {"a": 9.139, "c": 3.664}, "sites": [["Ca", "1a", 0, 0, 0], ["Ca", "1d", "1/3", "2/3", 0.5], ["Ni", "3j", 0.1125, 0.3865, 0], ["Ni", "3j", 0.3888, 0.2012, 0], ["Ni", "3k", 0.0384, 0.7557, 0.5], ["Ni", "3k", 0.5544, 0.1287, 0.5], ["Si", "1e", "2/3", "1/3", 0], ["Si", "3j", 0.0573, 0.6077, 0], ["Si", "3k", 0.2658, 0.0324, 0.5]], "relaxed_in": "r²SCAN", "starting_structure": "a calculated one from the Alexandria database"}, "values": {"mean_charges_e": {"Ca": 1.35, "Ni": -0.37, "Si": 0.25}, "charges_of_unlike_sites_e": {"Ni1": -0.5, "Ni2": -0.51, "Ni3": -0.4, "Ni4": -0.06, "Si1": 0.56, "Si2": 0.17, "Si3": 0.22}, "mean_basin_volumes_Å3": {"Ca": 11.8, "Ni": 12.6, "Si": 12.9}}, "ground_state": {"method": "r²SCAN", "program": "our DFT code", "energy_above_hull_meV_per_atom": 24, "magnetic_order": "none"}, "run_times": {"this_property": ["Our DFT code, r²SCAN single point with Bader charges (21 atoms, 504 k-points): 82 s on 16 vCPUs (Intel Xeon)."]}}